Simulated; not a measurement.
{"formula": "LiTi2(AsO4)3", "space_group": "R-3c", "property": "relaxed structure and formation energy", "method": {"name": "r²SCAN", "program": "dft", "known_error": "On oxides and halides in our tests, it missed measured formation enthalpies by 0.07 eV per atom and volumes by 1% on average. Its competing phases and elements may have used any of our builds. Put on one zero, their energies agreed within 0.13 meV per atom in nine of ten, but about one magnetic run in fifty ended in another state."}, "notes": ["A learned potential took the relaxation's first steps, and DFT finished it. No distortion of lower symmetry was looked for, except any that an order of spins or orbitals brings, so the crystal may be unstable against one.", "The hull is built from a list of measured and predicted phases of these elements, in the same method. Most of those were relaxed by a learned potential and then loosely by DFT, which in a few left the potential's cell as it was.", "In our tests the cohesive energies of 22 transition metals missed by 0.4 eV per atom on average, and a compound carries its elements' errors in proportion.", "A label such as O1 counts that element's sites, in the structure's order.", "Through its 6 O, Li shares faces with 2 Ti, and corners with 6 As. Through its 6 O, Ti shares a face with 1 Li, and corners with 6 As. Through its 4 O, As shares corners with 2 Li and 4 Ti.", "The formation energy is relative to bcc Li, ω-Ti (lower in r²SCAN than its usual form), black As (not its usual form) and O₂ molecules.", "Our list of phases has no other structure of this formula, so none was compared.", "The gap in r²SCAN is typically 20 to 30% too narrow, by our tests."], "structure": {"cell": {"a": 8.893, "c": 21.11}, "sites": [["Li", "6b", 0, 0, 0], ["Ti", "12c", 0, 0, 0.1388], ["As", "18e", 0.2918, 0, 0.25], ["O", "36f", 0.0004, 0.1821, 0.3147], ["O", "36f", 0.0213, 0.1779, 0.9236]], "relaxed_in": "r²SCAN", "before_relaxation": {"source": "a guess, made by putting other elements into another crystal's structure, and relaxing or resizing it with learned potentials", "space_group": "R-3c", "cell": {"a": 8.887, "c": 21.195}, "sites": [["Li", "6b", 0, 0, 0], ["Ti", "12c", 0, 0, 0.1388], ["As", "18e", 0.2914, 0, 0.25], ["O", "36f", 0.0003, 0.1817, 0.3146], ["O", "36f", 0.0223, 0.1783, 0.9234]]}}, "values": {"formation_energy_eV_per_atom": -2.095, "energy_above_hull_meV_per_atom": 0, "cohesive_energy_eV_per_atom": 5.08, "band_gap_eV": 2.95, "gap_is_direct": true, "least_direct_gap_eV": 2.95, "density_g_per_cm3": 3.58, "volume_Å3_per_atom": 13.39, "magnetic_order": "none", "dimensions_of_bonding": 3, "is_polar": false, "nearest_neighbours_Å": {"As–O": 1.68, "Ti–O": 1.89, "Li–O": 2.2}, "neighbours": {"Li": "6 O at 2.20 Å", "Ti": "6 O (3 at 1.89 and 3 at 1.99 Å) [TiO₆ octahedron, angles 81 to 96°]", "As": "4 O at 1.68 Å [AsO₄ tetrahedron, angles 105 to 114°]", "O1": "1 As at 1.68 Å and 1 Ti at 1.89 Å (As–O–Ti 157°)", "O2": "1 As at 1.68 Å, 1 Ti at 1.99 Å and 1 Li at 2.20 Å"}, "shortest_distances_of_other_pairs_Å": {"Li–Ti": 2.93}, "lowest_mixture_of_other_formulas": [{"formula": "TiAs2O7", "space_group": "P2_1/c", "share_of_atoms": 0.556, "formation_energy_eV_per_atom": -1.896, "structure_is_from": "the Materials Project"}, {"formula": "LiTiO(AsO4)", "space_group": "Pnma", "share_of_atoms": 0.444, "formation_energy_eV_per_atom": -2.339, "structure_is_from": "the Materials Project"}], "energy_above_that_mixture_meV_per_atom": -2}, "notes_on_the_results": {"notes": ["The relaxed crystal is itself among the listed phases, one built by analogy with a form of NaTi₂As₃O₁₂.", "No moments survive from a start with parallel spins.", "The band gap is direct, at Γ."]}, "run_times": {"relaxation_and_ground_state": ["The learned potential PET-MAD, first guess at the structure, which DFT may not use (36 atoms): 21 s on 4 vCPUs (Intel Xeon).", "r²SCAN single point (36 atoms, 3×3×3 k-mesh, spin-polarised): 44 s on 4 vCPUs (Intel Xeon).", "r²SCAN single point (36 atoms, 108 k-points): 10 s on 16 vCPUs (Intel Xeon).", "r²SCAN relaxation (36 atoms, 3×3×3 k-mesh, 5 steps): 10 s on 16 vCPUs (Intel Xeon).", "r²SCAN single point with band energies (36 atoms, 3×3×3 k-mesh, bands at 35 k-points): 20 s on 16 vCPUs (Intel Xeon).", "r²SCAN single point with band energies (36 atoms, 3×3×3 k-mesh, bands at 3 k-points): 25 s on 4 vCPUs (Intel Xeon).", "Together these used 17 vCPU-minutes."]}}